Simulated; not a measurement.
{"formula": "La2ScAs2", "space_group": "P4/mbm", "property": "electric field gradients and quadrupole couplings", "method": {"name": "r²SCAN+rVV10", "program": "dft", "known_error": "In our tests on 74 crystals, none a known magnet or with a U, 83 quadrupole couplings lay typically 10% from the measured ones, but small ones can be far off, and in four salts with nearly degenerate d orbitals Fe's Mössbauer splittings were mostly 1.6 to 3 times too large."}, "notes": ["The gradients are for atoms at rest. Vzz is the tensor's principal value of largest size. A coupling is the size of eQVzz/h, for the isotope's tabulated quadrupole moment Q (Stone, IAEA, INDC(NDS)-0833, 2021).", "The gradients are those of the magnetic state, whose order, uneven filling of the orbitals or slight distortion can give a site a gradient or an asymmetry that the structure's symmetry forbids. Where it makes a site's atoms differ, the largest is given. An NQR line leaves out the hyperfine field of that order, which would split it."], "caution": "Some of these results are doubtful; see the notes after them.", "structure": {"cell": {"a": 7.818, "c": 4.219}, "sites": [["La", "4g", 0.1497, 0.6497, 0], ["Sc", "2b", 0, 0, 0.5], ["As", "4h", 0.3387, 0.8387, 0.5]], "relaxed_in": "r²SCAN+rVV10", "starting_structure": "a calculated one from the Alexandria database"}, "values": {"sites": {"La": {"Vzz_1e21_V_per_m2": -8.94, "asymmetry": 0.85, "isotope": "139La", "quadrupole_coupling_size_MHz": 44.5, "highest_NQR_line_MHz": 8.81}, "Sc": {"Vzz_1e21_V_per_m2": -0.76, "asymmetry": 0.0, "isotope": "45Sc", "quadrupole_coupling_size_MHz": 4.05, "highest_NQR_line_MHz": 0.868}, "As": {"Vzz_1e21_V_per_m2": 3.41, "asymmetry": 0.01, "Vzz_axis": "at right angles to c", "isotope": "75As", "quadrupole_coupling_size_MHz": 25.6, "highest_NQR_line_MHz": 12.8}}}, "ground_state": {"method": "r²SCAN+rVV10", "program": "dft", "energy_above_hull_meV_per_atom": 81, "magnetic_order": "ferromagnetic"}, "notes_on_the_results": {"notes": ["Among the atoms of As, Vzz lies along 2 different directions.", "By Löwdin's projections, As's p orbital along the axis of Vzz holds 1.33 electrons, and the two across it 1.29 each on average. These counts move charge from anions to cations, so they compare only between sites with like neighbours, and to about 0.03 electron. In our tests an imbalance of under 0.2 electron followed the gradient poorly.", "At La and Sc, a coarser mesh of k-points may change the gradient by up to a quarter, or by 0.04 × 10²¹ V/m² where it is small.", "Where the asymmetry is near 1, Vzz's sign and axis say little.", "The remaining notes are on the crystal's structure and ground state.", "DFT often gives a metal weak moments that the real one lacks, so this one's may not be real."]}, "run_times": {"this_property": ["r²SCAN+rVV10 single point with electric field gradients, 2 runs (10 atoms, spin-polarised): 40 s (704 k-points) and 81 s (1,536 k-points) on 16 vCPUs (AMD EPYC).", "r²SCAN+rVV10 single point (10 atoms, 350 k-points, spin-polarised): 33 s on 16 vCPUs (AMD EPYC).", "Together these used 41 vCPU-minutes."]}}